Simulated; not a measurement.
{"formula": "Sc3GeTe2", "space_group": "Fddd", "property": "orbital make-up of the electronic states", "method": {"name": "r²SCAN, with Löwdin's projections of the states", "program": "our DFT code", "known_error": "In our tests on 61 crystals, our DFT code and VASP agreed within 0.05 eV on a centre and 1 point on a share nine times in ten, but another choice of orbitals often changes a share by 10 to 60% of itself, and typically moves a centre by 0.1 eV, or by 0.3 for an early metal's d and 0.7 for a metal's p."}, "notes": ["Our DFT code projects the states on free atoms' orbitals, made orthogonal by Löwdin's method, and our own script averages over energy, so counts and shares are approximate.", "A shell's centre is the mean energy of the middle 80% of its filled states, over all its element's atoms, and its marks are the means around their 10% and 90% points. Its count includes its share of the bonds, so a formally empty shell has one too.", "Energies are from the Fermi level, and states are counted down to −17 eV. A shell may have gaps between its marks, so its centre is a mean and needn't be a level. Weight in a distant band can pull a mark far out, and the centre too.", "Densities of states are of both spins, and are converged to about 5%, except beside narrow peaks and in dips. Those at the Fermi level are averaged over about 0.1 eV, so beside a steep edge they take in its tail.", "The rest of the states lies in shells that aren't named, such as most elements' outer s, or in no orbital, as between the atoms. Most metals' empty p shells aren't projected on, so their neighbours' counts and shares take in part of that weight.", "The d shell of Sc is wide enough to take in part of the neighbours' states, so its weight in the filled states and at the Fermi level can be too high.", "These states are calculated without spin–orbit coupling, which would split Te 5p."], "structure": {"origin_choice": 2, "cell": {"a": 8.202, "b": 11.561, "c": 24.369}, "sites": [["Sc", "16e", 0.3449, 0.125, 0.125], ["Sc", "32h", 0.1099, 0.3605, 0.2138], ["Ge", "16g", 0.125, 0.125, 0.0415], ["Te", "16g", 0.125, 0.125, 0.3783], ["Te", "16g", 0.125, 0.125, 0.5442]], "relaxed_in": "r²SCAN", "starting_structure": "a calculated one from the Alexandria database"}, "values": {"filled_shells": {"Sc 3d": {"electrons_per_atom": 1.8, "centre_eV": -2.68, "lower_mark_eV": -7.0, "upper_mark_eV": -0.5}, "Ge 4s": {"electrons_per_atom": 1.5, "centre_eV": -8.76, "lower_mark_eV": -9.1, "upper_mark_eV": -7.3}, "Ge 4p": {"electrons_per_atom": 3.5, "centre_eV": -2.26, "lower_mark_eV": -4.4, "upper_mark_eV": -1.5}, "Te 5s": {"electrons_per_atom": 1.7, "centre_eV": -12.47, "lower_mark_eV": -13.0, "upper_mark_eV": -11.5}, "Te 5p": {"electrons_per_atom": 4.7, "centre_eV": -4.11, "lower_mark_eV": -5.5, "upper_mark_eV": -2.6}}, "states_at_the_fermi_level_per_eV_per_atom": 0.43, "mean_states_per_eV_per_atom_in_ranges_from_the_fermi_level": {"−1.5 to 0 eV": 0.18, "−0.3 to 0 eV": 0.31, "0 to 0.3 eV": 0.53, "0 to 1.5 eV": 1.05}, "shares_at_the_fermi_level_percent": {"Sc 3d": 87, "Te 5p": 5, "Ge 4p": 2, "the rest": 6}, "states_at_the_fermi_level_per_eV_per_atom_of_its_element": {"Sc 3d": 0.75, "Ge 4s": 0.004, "Ge 4p": 0.058, "Te 5s": 0.002, "Te 5p": 0.059}}, "ground_state": {"method": "r²SCAN", "program": "our DFT code", "energy_above_hull_meV_per_atom": 0, "magnetic_order": "none"}, "notes_on_the_results": {"notes": ["Within 1.5 eV of the Fermi level the density of states, per eV and atom and averaged over about 0.1 eV, is highest (2.38) at the upper end of that range. Within 1.5 eV of the Fermi level it is lowest (0.070) at −0.90 eV."]}, "run_times": {"this_property": ["Our DFT code, r²SCAN single point with density of states (24 atoms, 6×6×6 k-mesh, 10×10×10 k-mesh for the density of states): 2.6 min on 16 vCPUs (AMD EPYC)."]}}